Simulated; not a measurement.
{"formula": "In2CrTeO8", "space_group": "Cmmm", "property": "band gap and magnetic moments under pressure", "method": {"name": "r²SCAN, from cells of slightly less and more volume with the shape and atoms relaxed, at 0 K", "program": "dft", "known_error": "In our tests of r²SCAN on nine mostly stiff crystals without moments, the gap's dE/d ln V was on average 1.0 eV from the measured one and its dE/dP 7 meV per GPa, though a soft crystal's error per GPa can be many times that, and those tests say nothing of a magnet's slopes."}, "notes": ["The slopes leave out spin–orbit coupling, which can change them.", "The remaining notes are on the crystal's structure and ground state.", "r²SCAN can choose the wrong magnetic order, or give one to a crystal that really has none."], "caution": "Some of these results are doubtful; see the notes after them.", "structure": {"cell": {"a": 6.569, "b": 6.861, "c": 6.245}, "sites": [["In", "4k", 0, 0, 0.2448], ["Cr", "2b", 0.5, 0, 0], ["Te", "2c", 0.5, 0, 0.5], ["O", "4g", 0.2216, 0, 0], ["O", "4h", 0.2103, 0, 0.5], ["O", "8n", 0, 0.3207, 0.2566]], "relaxed_in": "r²SCAN", "starting_structure": "a calculated one from the Alexandria database"}, "values": {"gap_slope_with_pressure_meV_per_GPa": 0.1, "gap_slope_with_log_volume_eV": -0.01, "least_direct_gap_slope_with_log_volume_eV": -0.05, "log_moment_slope_with_log_volume": 0.59, "hydrostatic_bulk_modulus_GPa": 183}, "ground_state": {"method": "r²SCAN", "program": "dft", "energy_above_hull_meV_per_atom": 92, "band_gap_eV": 0.69, "band_gap_with_spin_orbit_eV": 0.69, "magnetic_order": "antiferromagnetic"}, "notes_on_the_results": {"notes": ["With 2% less and more volume (steps of 0.02 in ln V), and the shape and atoms relaxed, in the same magnetic order, the pressure changes by +3.87 and −3.44 GPa, which is a bulk modulus of 183 GPa. Each 1% of volume changes a by 0.27%, b by 0.52% and c by 0.21%.", "The r²SCAN gap changes by −1 meV when squeezed and by −1 meV when stretched, so dE/d ln V is −0.01 eV and dE/dP is 0.1 meV per GPa. The two sides differ, so that slope is rough.", "The least direct gap changes by 0 meV when squeezed and by −2 meV when stretched, so its dE/d ln V is −0.05 eV and its dE/dP is 0.3 meV per GPa. The two sides differ, so that slope is rough.", "The integral of the spin density's size, which is 0.21 μB per atom, changes by −1.16% when squeezed and by +1.21% when stretched, so d ln m/d ln V is 0.59.", "A slope of under 1 eV in the volume is within the method's error, so even its sign is unsure.", "The remaining notes are on the crystal's structure and ground state.", "Without a U, the gap in r²SCAN of a compound with moments on an open d shell can be several times too narrow."]}, "run_times": {"this_property": ["r²SCAN relaxation in a fixed cell, 7 runs (24 atoms, 128 k-points, spin-polarised): from 29 s (3 steps) to 40 s (5 steps) on 16 vCPUs (AMD EPYC), summing to 3.9 min.", "r²SCAN single point with band energies, 3 runs (24 atoms, 128 k-points, bands at 52 k-points, spin-polarised): 21 to 27 s each on 16 vCPUs (AMD EPYC), summing to 74 s.", "Together these used 82 vCPU-minutes."]}}